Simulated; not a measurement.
{"material": "A free film of monoclinic (P2₁/c) ZrO2 with (001) faces, 6 layers of cations thick, at +3% biaxial strain, bare", "series": ["A free film of monoclinic (P2₁/c) ZrO2 with (001) faces, 6 layers of cations thick, bare. What changes is the strain.", "A free film of a compound in the phase monoclinic (P2₁/c) with (001) faces, 6 layers of cations thick, at +3% biaxial strain, bare. What changes is the compound.", "A free film of ZrO2 with faces that come from the fluorite cube's {100}, 6 layers of cations thick, at +3% biaxial strain, bare. What changes is the phase and its face."], "method": "Plane-wave PAW DFT in VASP 6.6.1, with static nuclei and a 600 eV cutoff, on a neutral periodic film of Zr12O24 with 14 Å of vacuum and a dipole correction. It was cut from the crystal's r²SCAN+rVV10 structure (indexed on a cell of 5.130, 5.234 and 5.291 Å at 90.0°, 99.1° and 90.0°), with a face of 5.284 × 5.391 Å at 90.0°. Energies are on a 2×2 k-mesh that is shifted off Γ. Levels are on a 2×2 one with Γ, which can miss a band's edge, and so are HSE06's energies, as differences from r²SCAN+rVV10's. One-shot HSE06 is HSE06's energy and levels on r²SCAN+rVV10's orbitals, without self-consistency. There is no vibrational energy, substrate or electrode. The learned potential PET-MAD, with an electrostatic term of ours, relaxed 187 arrangements of a face on 1 cut between the layers of cations, with the inside held, and then 18 whole films. It also relaxed 4 starts made from the forms that like films take at another thickness or strain, in a smaller cell or in a like compound. With steps from PET-MAD, r²SCAN+rVV10 relaxed 3 structures, and this is the lowest that keeps the phase. The others ended +0.01 and +0.43 eV from it. One that only DFT keeps may have little or no barrier against leaving its phase. No larger cell was searched, and no other phase unless this film or a like one fell into it. Every atom was free, with no symmetry. The other functionals' values are single points on that structure and on its crystal's. By our own marks, a film keeps its phase if at most a twentieth of its middle layers' bonds break, as few are new, and as vectors they lie within 0.42 Å of the crystal's on average. A bond that moves by over 1.2 Å counts as broken.", "known_errors": ["r²SCAN+rVV10's bare surface energies, as means over Wulff shapes, against 17 measured on oxides, nearly all by calorimetry on powders: 28% off on average (our mark is 25%), and 7 are too large in size; the changes between them are 79% off (mark 50%), and 37 of 49 go the right way. This missed our marks. The measurements disagree too: monoclinic ZrO2 has 3.45 J/m² by its heat of solution (Radha et al., 2009), and 1.93 by that of adsorbing water (Drazin and Castro, 2015).", "r²SCAN+rVV10's shifts of the outer atoms, against 18 from diffraction on TiO2, Al2O3, MgO and ZnO: 64% off on average (our mark is 40%), and 12 are too large in size; 16 of 18 have the right sign. This missed our marks.", "The crystals' ionisation energies in HSE06, one-shot or self-consistent, against 9 from photoemission on oxides and GaN: 7% off on average (our mark is 10%), and 3 are too large in size; the changes between them are 71% off (mark 50%), and 24 of 27 go the right way. This missed our marks.", "A search with twice the effort, from another seed, found a lower form, by over 0.02 J/m², in 0 of 40 bare films that keep their phase. The largest gain was 0.00 J/m², or 0% of their mean surface energy.", "The records give the forms so found, but a film with no such start may have missed as much.", "In PBEsol, Quantum ESPRESSO's energies for each area differ from VASP's by 1.1% on average, in 82 of our bare films.", "On average over the 319 of our bare ZrO2 films that had both, one-shot HSE06 differs from self-consistent HSE06 by 0.2% in the energy for each area, +0.05 eV (+0.6%) in the ionisation energy and +0.12 eV (+2.4%) in the gap."], "thickness_at_the_crystal's_density_nm": 1.53, "r²SCAN+rVV10_phase": "Of the 42 bonds that its middle has as cut, it has broken 0, and it has made 0 new. As vectors they lie 0.20 Å from the crystal's. The coordination there is 6.3. So it keeps its phase.", "energies": {"about": "The film's energy over that of its crystal under the same strain, for the area of its two faces, so it's their mean.", "surface_energy_J_per_m2": {"r²SCAN+rVV10": 1.848, "r²SCAN": 1.593, "PBEsol": 1.53, "LDA": 1.805, "one-shot HSE06": 1.43, "HSE06": 1.432, "spread_as_percent_of_the_main_value": 23}, "the_compound's_usual_phase": "monoclinic (P2₁/c)", "the_film's_energy_over_that_phase's_crystal_meV_per_cation": {"r²SCAN+rVV10": 625.1, "r²SCAN": 540.1, "PBEsol": 537.8, "LDA": 654.7, "one-shot HSE06": 511.6, "HSE06": 511.2}, "its_own_crystal's_part_of_that_meV_per_cation": {"r²SCAN+rVV10": 77.6, "r²SCAN": 68.0, "PBEsol": 84.4, "LDA": 119.9, "one-shot HSE06": 88.0, "HSE06": 87.0}}, "r²SCAN+rVV10_stress": {"about": "The film's stress beyond its crystal's, as the mean of its two faces. It's positive where a face would shrink, and x is along the cell's first axis.", "surface_stress_N_per_m": {"xx": -0.5, "yy": -0.47, "xy": 4.46}, "the_crystal's_own_GPa": {"xx": 10.44, "yy": 12.4, "xy": 0.0}}, "levels_eV": {"the_top's_vacuum_over_the_bottom's": {"r²SCAN+rVV10": 0.0, "r²SCAN": 0.0, "PBEsol": 0.0, "LDA": 0.0, "HSE06": 0.0}, "about_the_edges": "Against the vacuum beside each face. The film's own edges are its last filled and first empty levels, wherever in the film they lie. The crystal's edges are those of the bulk, placed by the mean potential at the middle layers' cations, so they leave out surface states and confinement.", "the_film's_own_edges": {"r²SCAN+rVV10": {"top": {"ionisation_energy": 7.13, "electron_affinity": 3.14}, "bottom": {"ionisation_energy": 7.13, "electron_affinity": 3.14}, "gap": 3.99}, "one-shot HSE06": {"top": {"ionisation_energy": 7.89, "electron_affinity": 2.68}, "bottom": {"ionisation_energy": 7.89, "electron_affinity": 2.68}, "gap": 5.21}, "HSE06": {"top": {"ionisation_energy": 7.83, "electron_affinity": 2.75}, "bottom": {"ionisation_energy": 7.83, "electron_affinity": 2.75}, "gap": 5.08}}, "the_crystal's_edges": {"r²SCAN+rVV10": {"top": {"ionisation_energy": 7.39, "electron_affinity": 3.35}, "bottom": {"ionisation_energy": 7.39, "electron_affinity": 3.35}, "gap": 4.04}, "one-shot HSE06": {"top": {"ionisation_energy": 8.12, "electron_affinity": 2.9}, "bottom": {"ionisation_energy": 8.12, "electron_affinity": 2.9}, "gap": 5.22}, "HSE06": {"top": {"ionisation_energy": 8.09, "electron_affinity": 2.97}, "bottom": {"ionisation_energy": 8.09, "electron_affinity": 2.97}, "gap": 5.12}}}, "r²SCAN+rVV10_structure": {"about": "Coordinations are Hoppe's effective ones, with their weighted bond lengths. An anion's charge is Bader's, with its hydrogens'. A face's anions are those down to 1.2 Å under its outer layer of cations.", "space_group_within_0.05_A": "P-1", "its_cut_leaves_two_like_faces": true, "the_crystal": {"coordination": 6.8, "bond_A": 2.169, "bader_charge_e": 2.68, "anions": ["4 O on 3 cations at 2.12 Å, -1.31 e", "4 O on 4 cations at 2.23 Å, -1.36 e"]}, "layers_of_cations_from_the_top": {"coordination": [4.8, 6.0, 6.3, 6.3, 6.0, 4.8], "bond_A": [2.066, 2.125, 2.147, 2.147, 2.125, 2.065], "bader_charge_e": [2.6, 2.66, 2.67, 2.67, 2.66, 2.6]}, "spacings_between_them_A": [2.668, 2.6, 2.601, 2.6, 2.668], "their_changes_from_the_crystal's_percent": [4.8, 2.1, 2.2, 2.1, 4.8], "each_face's_anions_and_any_foreign_ones_inside": {"top": ["2 O on 2 cations at 2.06 Å, -1.28 e", "2 O on 3 cations at 2.11 Å, -1.33 e"], "bottom": ["2 O on 2 cations at 2.06 Å, -1.28 e", "2 O on 3 cations at 2.11 Å, -1.33 e"]}, "cell_A": [[5.284, 0.0, 0.0], [0.0, 5.391, 0.0], [0.0, 0.0, 29.0]], "fractional_positions": {"O": "0.2530 0.6688 0.7586; 0.7928 0.1575 0.7491; 0.7508 0.6660 0.7054; 0.3237 0.2036 0.6952; 0.3199 0.7516 0.6684; 0.9105 0.3091 0.6547; 0.8476 0.8170 0.6151; 0.4570 0.2536 0.5988; 0.4034 0.7371 0.5812; 0.0147 0.1779 0.5642; 0.9356 0.6770 0.5260; 0.5521 0.2411 0.5077; 0.4930 0.7591 0.4922; 0.1095 0.3232 0.4740; 0.0305 0.8221 0.4358; 0.6417 0.2630 0.4188; 0.5882 0.7464 0.4012; 0.1977 0.1830 0.3848; 0.1349 0.6907 0.3453; 0.7256 0.2481 0.3316; 0.7218 0.7961 0.3048; 0.2949 0.3341 0.2946; 0.2527 0.8426 0.2509; 0.7927 0.3311 0.2414", "Zr": "0.4919 0.9047 0.7295; 0.0214 0.4119 0.7235; 0.6113 0.5500 0.6389; 0.1589 0.0452 0.6301; 0.6970 0.9506 0.5507; 0.2525 0.4483 0.5390; 0.7925 0.5518 0.4610; 0.3480 0.0496 0.4493; 0.8867 0.9546 0.3699; 0.4343 0.4500 0.3611; 0.0242 0.5881 0.2765; 0.5537 0.0953 0.2705"}}, "run_times": ["a crystal's r²SCAN+rVV10 relaxation in VASP, with steps from PET-MAD, 11 runs (12 to 24 atoms): 274 to 1,537 s each on 16 vCPUs (AMD EPYC, Intel Xeon).", "a search of the faces with the learned potential PET-MAD, 2 runs (36 atoms): 128 to 226 s each on 16 vCPUs (AMD EPYC).", "a film's r²SCAN+rVV10 relaxation in VASP, with steps from PET-MAD, 3 runs (36 atoms): 921 to 1,980 s each on 16 vCPUs (AMD EPYC).", "relaxations with the learned potential PET-MAD (36 atoms): 40 s on 8 vCPUs (AMD EPYC).", "a film's single points in VASP, in r²SCAN+rVV10, r²SCAN, PBEsol and the LDA, with Bader's charges by critic2 (36 atoms): 667 s on 16 vCPUs (AMD EPYC).", "a film's one-shot HSE06 single point in VASP, after one in r²SCAN+rVV10 (36 atoms): 396 s on 16 vCPUs (AMD EPYC).", "a film's HSE06 single point in VASP, after one in r²SCAN+rVV10 (36 atoms): 2,181 s on 32 vCPUs (AMD EPYC).", "a crystal's single points in VASP, in r²SCAN+rVV10, r²SCAN, PBEsol and the LDA, with Bader's charges by critic2, 2 runs (12 atoms): 156 to 157 s each on 8 vCPUs (AMD EPYC, Intel Xeon).", "a crystal's one-shot HSE06 single point in VASP, after one in r²SCAN+rVV10, 3 runs (12 atoms): 99 to 197 s each on 8 vCPUs (AMD EPYC, Intel Xeon).", "a crystal's HSE06 single point in VASP, after one in r²SCAN+rVV10, 2 runs (12 atoms): 645 to 759 s each on 16 vCPUs (Intel Xeon).", "a crystal's single points in VASP, in r²SCAN+rVV10, r²SCAN, PBEsol and the LDA, with Bader's charges by critic2 (12 atoms): 179 s on 16 vCPUs (AMD EPYC).", "a crystal's HSE06 single point in VASP, after one in r²SCAN+rVV10 (12 atoms): 1,148 s on 32 vCPUs (AMD EPYC).", "a crystal's r²SCAN+rVV10 relaxation in VASP, with steps from PET-MAD, 2 runs (12 atoms): 330 to 446 s each on 8 vCPUs (Intel Xeon)."]}